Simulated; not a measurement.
{"formula": "Ti10Si7", "space_group": "P-31m", "property": "surface energy and work function", "of": {"face": "(0 0 0 1)", "terminations": ["2 Ti, with 3 Ti at 1.24 Å beneath it as cut", "3 Ti, with 3 Si at 0.09 Å beneath it as cut"]}, "method": {"name": "r²SCAN on a slab", "program": "dft", "known_error": "In our r²SCAN tests on four faces of Fe and Ni, work functions were 0.25 to 1.0 eV too low, and Fe's mean surface energy matched measurement; other magnets' are untested."}, "notes": ["The slab was started in the crystal's magnetic order, and no other was tried at the face.", "The surface stress is rough: in our test on one face of a metal, it went from 0.8 to 1.9 N/m with the mesh and the thickness.", "The cut breaks 28.3 Ti–Ti (2.61 to 3.19 Å) and 24.3 Ti–Si (2.69 to 2.74 Å) bonds per nm², for the two new faces together.", "The slab's two sides differ, so its energy and stress are their means, and any pair of numbers is in the order of the terminations.", "The slab is bare and stoichiometric. A learned potential (PET-OMat) chose its cut and starting positions, from which r²SCAN relaxed it, with its middle held. A reconstruction may have been missed, and no other thickness was tried."], "caution": "The crystal's structure or ground state is in some doubt; see the notes after the results.", "values": {"mean_surface_energy_J_per_m2": 1.98, "work_function_eV": [3.2, 4.01], "mean_tensile_surface_stress_averaged_over_directions_N_per_m": 0.7, "outer_atoms_move_out_from_slab_middle_A": [{"Ti": -0.09}, {"Ti": -0.12}]}, "structure": {"cell": {"a": 7.553, "c": 5.218}, "sites": [["Ti", "2c", "1/3", "2/3", 0], ["Ti", "2d", "1/3", "2/3", 0.5], ["Ti", "6k", 0.2656, 0, 0.2624], ["Si", "1a", 0, 0, 0], ["Si", "6k", 0.3902, 0, 0.7559]], "relaxed_in": "r²SCAN", "starting_structure": "a guess, made by putting other elements into a known structure and scaling its cell", "slab": {"atoms": 34, "thickness_A": 10.4, "surface_cell": {"a": 7.55, "b": 7.55, "gamma": 120.0}}}, "ground_state": {"method": "r²SCAN", "program": "dft", "energy_above_hull_meV_per_atom": 34, "magnetic_order": "antiferromagnetic"}, "notes_on_the_results": {"notes": ["Another cut of this face gives 1.9 J/m².", "The remaining notes are on the crystal's structure and ground state.", "Only some starts reach its moments, and DFT often gives such a metal moments that the real one lacks, so this one's may not be real."]}, "run_times": {"this_property": ["The learned potential PET-OMat, first guess at the structure, which DFT may not use (34 atoms): 6 s on 4 vCPUs (AMD EPYC).", "The learned potential PET-OMat, screening and relaxations of candidate slabs, 5 runs: from 9 s (at most 96 atoms) to 3.1 min (at most 160 atoms, 4 faces) on 16 vCPUs, summing to 8.4 min.", "r²SCAN relaxation in a fixed cell, 4 runs (spin-polarised, cell with vacuum, 5 steps): from 64 s (34 atoms, 25 k-points) to 8.4 min (102 atoms, 15 k-points) on 16 vCPUs (AMD EPYC), summing to 18 min.", "r²SCAN single point, 8 runs (spin-polarised): from 54 s (34 atoms, 64 k-points, cell with vacuum) to 8.3 min (68 atoms, 40 k-points, cell with vacuum) on 16 vCPUs (AMD EPYC), summing to 38 min.", "Together these used 17 vCPU-hours.", "These runs were for 4 cuts of its faces together."]}}